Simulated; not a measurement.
{"material": "amorphous SiO₂/largely crystalline HfO₂ with an oxide layer of 50% Mg and 50% Y", "family": "dipole layers between amorphous silica and largely crystalline hafnia", "design": {"dopant": "Mg", "codopant": "Y", "share": 50}, "added_cations_1e14_per_cm2": {"Mg": 3.63, "Y": 3.63}, "method": "Learned potentials made this structure. NEP89 quenched the two films, and PET-MAD relaxed them, and then, with every mass set to 25 u, melted the middle of the stack at 5000 K, held it at 3200 K for 4.5 ps, cooled it to 1400 K in 9 ps and then to 100 K, and relaxed it. r²SCAN at 500 eV (PAW, Γ point, dipole correction) then relaxed it for up to 12 steps, towards 0.12 eV/Å. Atoms tagged 0 stayed where the potentials put them, and those tagged 2 moved as one body. The undoped stacks' and crystalline oxides' values were calculated beforehand in the DFT code, with the same PAW files. A threshold shift is the vacuum step of a blank, which is the same stack with a layer of HfO₂, less this stack's.", "check_against_measurements": "This method missed its check: for six elements, differences between mean shifts were 0.32 V off, where 0.25 was allowed and predicting no change gives 0.44. That supports a large change's direction, and not its size. The other quantities are unchecked. Measured with Y alone, in other stacks: −0.14 V for 0.1 nm of its oxide, and −0.22 V for 0.7 nm (Zheng et al., IEEE Transactions on Electron Devices, 2022).", "limits": "There is no silicon channel, gate metal or fixed charge, and the layer was put at the interface by hand. The potentials have no explicit long-range electrostatics. PET-MAD's energies favour large dipoles more than r²SCAN's do, so it probably exaggerates differences between layers. The slab's free faces can set its gap. The melt's height is fixed by an assumed volume for each oxide, which the added thickness mostly repeats.", "note": "This is one small glass. Its step scatters from glass to glass by 0.6 to 1.2 V, depending on the layer, so only the mean of many is a prediction. A state's shares are as the DFT code divides it among the atoms, and another division would give other shares.", "zero_of_the_shifts": "The blank only adds HfO₂ to HfO₂, which should shift nothing, yet its vacuum step lies 0.26 ± 0.05 V from that of the stack with no layer, for an unknown cause. So the zero of these shifts is unsure by about that much, and those from the blank were mostly more negative than the measured ones.", "threshold_shift_of_all_cells_V": {"mean": -0.422, "standard_error": 0.072, "cells": 128, "mean_from_the_stack_with_no_layer": -0.158}, "r2SCAN": {"vacuum_step_hafnia_less_silica_eV": -1.322, "slab_gap_eV": 4.325, "highest_filled_state_shares": {"O": 0.95, "Si": 0.04, "Hf": 0.0, "Y": 0.0, "Mg": 0.01}, "lowest_empty_state_shares": {"O": 0.4, "Si": 0.0, "Hf": 0.59, "Y": 0.0, "Mg": 0.01}, "threshold_shift_V": -0.047, "largest_force_left_eV_per_angstrom": 0.044, "dopants": {"Mg": {"effective_coordination_number": 4.2, "oxygen_bond_angstrom": 2.032, "share_of_its_oxygens_on_Si": 0.27, "share_of_its_oxygens_on_Hf": 0.8}, "Y": {"effective_coordination_number": 4.9, "oxygen_bond_angstrom": 2.236, "share_of_its_oxygens_on_Si": 0.32, "share_of_its_oxygens_on_Hf": 0.95}}, "Si_O_Si_bridges": 42, "oxygens_on_one_Si": 12, "O_O_bonds": 0}, "structure_from_the_learned_potentials": {"cell_angstrom": [10.5, 10.5, 29.0], "elements": "O O Si O O O O Si Si O O Si O O O Si O O Si Si Si O O Si O O O Si O O Si Si O O O O O Si Si O O O Si Si O O Si O O Si O O O O O O O O O Si O Si Si O O O O Si Si O O Si Hf O O O Hf Hf O O O Hf O Hf O Hf Hf O O Hf Hf O O O O Hf O O O O Hf Hf O Hf Hf O O O O O O O O O Hf Hf Hf Hf O O O O O Hf O O Hf O O O O Hf O O O Hf Hf O O O Hf O O O Y O Mg O O O Y Mg O O O O Y O Mg Mg Y O", "tags": "100010111010110001101101111100110011101101010001000101011110010100001000112212121111212222222122211212122112112211121222122111111112122211221221111111111111111111", "positions_angstrom": [[9.933, 2.88, 10.693], [0.514, 7.755, 8.183], [7.578, 5.099, 6.222], [5.448, 2.96, 7.576], [9.918, 8.36, 11.656], [6.96, 9.418, 6.004], [10.352, 0.489, 11.562], [5.663, 2.06, 17.084], [2.626, 0.55, 9.591], [1.35, 4.02, 5.637], [6.954, 2.007, 16.101], [0.034, 3.964, 6.622], [1.296, 1.442, 9.595], [5.039, 0.488, 12.648], [3.249, 5.728, 5.868], [6.077, 6.374, 8.475], [7.47, 6.648, 5.648], [9.532, 6.534, 9.775], [10.27, 1.431, 10.149], [3.808, 7.034, 6.632], [4.566, 3.505, 11.479], [5.968, 2.836, 11.988], [5.039, 7.69, 5.803], [10.386, 9.634, 12.502], [4.191, 4.91, 12.107], [7.101, 0.665, 10.894], [0.001, 2.307, 18.847], [6.049, 7.605, 11.015], [6.71, 7.757, 7.908], [0.316, 5.029, 7.813], [7.001, 10.038, 9.713], [3.502, 0.917, 12.411], [4.504, 6.445, 8.006], [2.979, 3.756, 7.708], [5.011, 9.483, 16.376], [2.971, 0.104, 11.116], [5.668, 7.314, 17.738], [4.164, 3.02, 8.533], [8.865, 7.809, 10.564], [6.64, 5.243, 16.18], [4.05, 3.232, 5.385], [1.483, 5.734, 9.989], [5.555, 2.891, 5.969], [2.008, 8.106, 13.827], [9.461, 0.794, 8.816], [3.743, 1.508, 8.941], [9.966, 0.881, 7.286], [5.825, 9.009, 10.222], [0.534, 10.145, 6.974], [2.902, 4.169, 6.117], [2.411, 9.718, 8.713], [6.014, 6.29, 10.055], [6.595, 4.036, 5.457], [3.367, 2.494, 11.96], [0.008, 2.388, 7.009], [7.712, 9.054, 15.708], [4.895, 6.076, 14.303], [4.867, 7.486, 12.088], [2.56, 6.667, 13.164], [0.559, 6.25, 8.824], [9.084, 4.483, 6.056], [6.417, 1.272, 12.239], [1.488, 8.949, 7.627], [4.573, 3.752, 9.895], [8.576, 0.774, 6.476], [6.12, 1.372, 5.794], [6.996, 5.216, 7.757], [7.029, 0.372, 6.73], [4.179, 6.277, 12.923], [2.605, 8.134, 6.741], [6.599, 0.377, 8.355], [6.583, 7.89, 6.284], [3.39, 0.03, 15.722], [3.037, 9.116, 19.937], [6.585, 5.619, 23.607], [1.666, 0.371, 21.801], [4.062, 3.974, 19.476], [2.777, 9.118, 22.083], [1.603, 9.866, 16.255], [9.443, 3.869, 21.603], [8.373, 4.137, 17.817], [1.104, 5.303, 14.626], [0.143, 5.517, 19.184], [9.462, 3.852, 19.452], [4.143, 2.121, 23.572], [1.738, 9.164, 18.117], [0.191, 0.367, 23.188], [4.196, 0.371, 21.607], [9.392, 2.12, 23.563], [2.78, 2.12, 22.092], [8.027, 5.618, 22.079], [9.39, 5.623, 23.559], [6.587, 9.114, 23.608], [3.312, 2.056, 19.986], [1.334, 2.119, 23.615], [5.442, 0.365, 23.192], [4.194, 3.868, 21.608], [0.629, 10.358, 19.172], [3.009, 7.469, 17.963], [6.913, 3.866, 21.8], [4.394, 7.359, 19.454], [5.44, 7.365, 23.186], [2.697, 0.86, 13.831], [5.441, 3.866, 23.193], [8.029, 2.117, 22.085], [8.16, 5.667, 19.946], [2.969, 5.671, 19.942], [1.664, 3.868, 21.802], [9.51, 2.097, 15.012], [8.152, 7.281, 17.826], [9.441, 7.367, 21.596], [6.913, 0.367, 21.798], [0.203, 7.846, 17.883], [5.421, 5.54, 19.498], [8.275, 0.513, 15.139], [0.188, 3.868, 23.191], [6.7, 9.246, 17.562], [2.777, 5.62, 22.086], [1.333, 5.621, 23.609], [9.445, 0.372, 21.6], [1.627, 3.372, 15.096], [4.191, 7.366, 21.602], [6.586, 2.115, 23.612], [4.348, 0.202, 19.521], [8.216, 2.158, 20.013], [5.452, 3.4, 18.015], [9.26, 0.524, 19.332], [5.794, 0.806, 18.154], [3.082, 0.374, 17.937], [2.603, 3.738, 18.101], [5.589, 9.103, 19.444], [0.188, 7.368, 23.183], [8.516, 9.104, 19.904], [1.66, 7.369, 21.791], [4.143, 9.116, 23.558], [8.027, 9.117, 22.078], [6.895, 5.59, 18.071], [8.378, 0.078, 17.566], [6.911, 7.368, 21.79], [1.335, 9.115, 23.608], [9.43, 7.236, 19.428], [9.392, 9.119, 23.553], [4.142, 5.621, 23.563], [2.586, 5.615, 16.083], [4.324, 7.152, 16.001], [1.429, 9.217, 12.833], [1.838, 5.708, 18.146], [9.674, 9.993, 13.919], [7.581, 7.479, 11.549], [7.375, 1.092, 13.497], [0.654, 2.241, 13.605], [0.307, 4.577, 11.025], [4.295, 1.954, 16.142], [9.809, 5.506, 15.484], [3.29, 8.679, 14.628], [0.519, 4.35, 12.944], [9.493, 7.714, 15.987], [0.802, 7.467, 14.698], [3.159, 3.667, 16.22], [1.831, 1.87, 18.612], [8.236, 3.901, 15.7], [8.341, 9.081, 9.662]]}, "structure_after_r2SCAN": {"cell_angstrom": [10.5, 10.5, 29.0], "elements": "O O Si O O O O Si Si O O Si O O O Si O O Si Si Si O O Si O O O Si O O Si Si O O O O O Si Si O O O Si Si O O Si O O Si O O O O O O O O O Si O Si Si O O O O Si Si O O Si Hf O O O Hf Hf O O O Hf O Hf O Hf Hf O O Hf Hf O O O O Hf O O O O Hf Hf O Hf Hf O O O O O O O O O Hf Hf Hf Hf O O O O O Hf O O Hf O O O O Hf O O O Hf Hf O O O Hf O O O Y O Mg O O O Y Mg O O O O Y O Mg Mg Y O", "tags": "100010111010110001101101111100110011101101010001000101011110010100001000112212121111212222222122211212122112112211121222122111111112122211221221111111111111111111", "positions_angstrom": [[9.971, 2.97, 10.614], [0.514, 7.755, 8.183], [7.578, 5.099, 6.222], [5.448, 2.96, 7.576], [10.007, 8.452, 11.617], [6.96, 9.418, 6.004], [10.285, 0.594, 11.538], [5.923, 2.438, 16.805], [2.646, 0.544, 9.588], [1.35, 4.02, 5.637], [7.234, 2.395, 15.854], [0.034, 3.964, 6.622], [1.312, 1.422, 9.636], [5.165, 0.65, 12.663], [3.249, 5.728, 5.868], [6.077, 6.374, 8.475], [7.47, 6.648, 5.648], [9.571, 6.523, 9.813], [10.266, 1.492, 10.127], [3.808, 7.034, 6.632], [4.657, 3.593, 11.374], [6.068, 2.945, 11.859], [5.039, 7.69, 5.803], [10.472, 9.753, 12.448], [4.247, 4.988, 11.985], [7.16, 0.712, 10.841], [0.273, 2.767, 18.488], [6.168, 7.591, 11.086], [6.71, 7.757, 7.908], [0.316, 5.029, 7.813], [7.028, 10.041, 9.715], [3.633, 1.024, 12.312], [4.504, 6.445, 8.006], [2.979, 3.756, 7.708], [5.203, 9.794, 16.158], [3.159, 0.122, 11.064], [5.887, 7.675, 17.465], [4.164, 3.02, 8.533], [8.945, 7.849, 10.567], [6.968, 5.703, 15.853], [4.05, 3.232, 5.385], [1.503, 5.755, 9.972], [5.555, 2.891, 5.969], [2.206, 8.37, 13.625], [9.461, 0.794, 8.816], [3.743, 1.508, 8.941], [9.966, 0.881, 7.286], [5.896, 9.004, 10.32], [0.534, 10.145, 6.974], [2.902, 4.169, 6.117], [2.411, 9.718, 8.713], [6.046, 6.331, 10.067], [6.595, 4.036, 5.457], [3.457, 2.571, 11.796], [0.008, 2.388, 7.009], [7.812, 9.394, 15.496], [4.638, 5.766, 14.414], [5.176, 7.412, 12.337], [2.691, 6.87, 13.011], [0.559, 6.25, 8.824], [9.084, 4.483, 6.056], [6.545, 1.398, 12.177], [1.488, 8.949, 7.627], [4.644, 3.844, 9.802], [8.576, 0.774, 6.476], [6.12, 1.372, 5.794], [6.996, 5.216, 7.757], [7.029, 0.372, 6.73], [4.24, 6.236, 12.952], [2.605, 8.134, 6.741], [6.599, 0.377, 8.355], [6.583, 7.89, 6.284], [3.653, 0.381, 15.512], [3.291, 9.528, 19.666], [6.886, 6.029, 23.324], [1.967, 0.781, 21.518], [4.346, 4.363, 19.176], [3.078, 9.528, 21.8], [1.864, 10.192, 16.014], [9.744, 4.279, 21.32], [8.615, 4.511, 17.532], [1.232, 5.667, 14.462], [0.387, 5.936, 18.915], [9.718, 4.261, 19.16], [4.444, 2.531, 23.289], [1.975, 9.56, 17.877], [0.492, 0.778, 22.906], [4.497, 0.782, 21.324], [9.693, 2.531, 23.28], [3.081, 2.531, 21.809], [8.328, 6.028, 21.797], [9.691, 6.034, 23.276], [6.888, 9.524, 23.325], [3.585, 2.456, 19.693], [1.635, 2.529, 23.333], [5.743, 0.775, 22.91], [4.495, 4.278, 21.325], [0.929, 10.858, 18.89], [3.264, 7.88, 17.711], [7.214, 4.276, 21.518], [4.653, 7.742, 19.19], [5.741, 7.776, 22.903], [2.787, 1.076, 13.69], [5.742, 4.277, 22.91], [8.33, 2.528, 21.802], [8.411, 6.061, 19.66], [3.241, 6.059, 19.662], [1.964, 4.279, 21.519], [9.793, 2.375, 14.812], [8.361, 7.706, 17.585], [9.742, 7.778, 21.313], [7.214, 0.777, 21.515], [0.4, 8.318, 17.657], [5.686, 5.927, 19.207], [8.525, 0.84, 15.041], [0.489, 4.279, 22.908], [6.92, 9.571, 17.321], [3.078, 6.03, 21.803], [1.634, 6.031, 23.327], [9.746, 0.782, 21.318], [1.977, 3.777, 14.781], [4.492, 7.776, 21.319], [6.887, 2.525, 23.329], [4.602, 0.599, 19.241], [8.509, 2.56, 19.724], [5.748, 3.802, 17.708], [9.55, 0.935, 19.039], [6.06, 1.184, 17.876], [3.35, 0.772, 17.648], [2.961, 4.144, 17.756], [5.831, 9.479, 19.199], [0.489, 7.778, 22.9], [8.787, 9.535, 19.627], [1.961, 7.779, 21.508], [4.444, 9.527, 23.275], [8.328, 9.528, 21.795], [7.16, 5.965, 17.771], [8.689, 0.446, 17.251], [7.212, 7.778, 21.508], [1.636, 9.526, 23.325], [9.664, 7.645, 19.155], [9.693, 9.529, 23.27], [4.443, 6.031, 23.28], [2.608, 6.085, 15.95], [4.473, 7.492, 15.805], [1.558, 9.424, 12.614], [2.08, 6.063, 17.901], [9.828, 10.039, 13.912], [7.71, 7.457, 11.568], [7.582, 1.305, 13.365], [0.905, 2.589, 13.419], [0.131, 4.763, 10.966], [4.581, 2.32, 15.841], [9.993, 5.906, 15.368], [3.515, 8.944, 14.368], [0.427, 4.653, 12.866], [9.673, 8.136, 15.719], [0.982, 7.799, 14.499], [3.567, 4.224, 15.797], [2.114, 2.306, 18.265], [8.507, 4.275, 15.41], [8.367, 9.074, 9.641]]}, "run_times": ["melt and quench of 2 cells with the learned potential PET-MAD, 64 runs (162 atoms): 3,751 to 5,517 s each on 4 vCPUs (AMD EPYC).", "r²SCAN relaxation, 128 runs (162 atoms): 134 to 1,151 s each on 16 vCPUs (AMD EPYC, Intel Xeon).", "HSE06 single point, 4 runs (162 atoms): 426 to 586 s each on 16 vCPUs (AMD EPYC)."]}